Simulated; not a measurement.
{"formula": "MgWO4", "space_group": "P2/c", "property": "electronic permittivity and Born charges", "method": {"name": "HSE06 perturbation theory, with the ions held, on the structure from r²SCAN", "program": "dft", "known_error": "In our tests of HSE06 on 19 crystals without moments, the electronic permittivity was typically 2% from the measured one, and at worst 35% too low."}, "notes": ["The indices and the reflectance, at normal incidence, hold well below the gap and above the vibrations, and the polarisability is by Clausius and Mossotti's relation. A single permittivity is a mean over directions, and the single index and the reflectance follow from the mean electronic permittivity. The principal indices are listed lowest first, and the birefringence is their spread.", "Tensors have x along a and y in the plane of a and b, and a Born tensor is that of the atom at its site's listed position, with a row for each direction of the field. An element's sites are numbered in the structure's order.", "The structure's stability wasn't tested in HSE06.", "The values leave out spin–orbit coupling.", "The remaining notes are on the crystal's structure and ground state.", "In a wide-gap oxide of Ti, V, Nb, Ta, Mo or W, the gap in r²SCAN is typically 0 to 15% below the measured edge of absorption, by our tests."], "caution": "The crystal's structure or ground state is in some doubt; see the notes after the results.", "structure": {"cell": {"a": 4.685, "b": 5.687, "c": 4.923, "beta": 90.5}, "sites": [["Mg", "2e", 0, 0.1712, 0.25], ["W", "2f", 0.5, 0.6827, 0.25], ["O", "4g", 0.243, 0.1229, 0.5995], ["O", "4g", 0.284, 0.3925, 0.0634]], "relaxed_in": "r²SCAN", "starting_structure": "a measured one from the Crystallography Open Database"}, "values": {"electronic_permittivity": 3.93, "refractive_index": 1.98, "principal_refractive_indices": [1.899, 1.955, 2.086], "birefringence": 0.187, "reflectance_below_the_gap": 0.108, "electronic_polarisability_Å3_per_formula_unit": 7.73, "electronic_permittivity_tensor": [[3.61, 0, 0.06], [0, 3.82, 0], [0.06, 0, 4.35]], "born_charges_e": [{"site": "Mg", "mean": 2.63, "tensor": [[3.09, 0, 0.07], [0, 2.46, 0], [0.05, 0, 2.34]]}, {"site": "W", "mean": 5.82, "tensor": [[4.57, 0, 0.17], [0, 5.62, 0], [0.22, 0, 7.26]]}, {"site": "O1", "mean": -2.03, "tensor": [[-2.19, -1.0, -0.68], [-1.23, -2.22, -0.7], [-0.82, -0.51, -1.67]]}, {"site": "O2", "mean": -2.2, "tensor": [[-1.64, -0.24, 0.56], [-0.18, -1.82, -0.76], [0.69, -0.98, -3.13]]}]}, "measured": ["Measured: refractive index 2.167 (at 1064 nm, greatest principal value, prisms).", "Measured: refractive index 2.016 (at 1064 nm, middle principal value, prisms)."], "ground_state": {"method": "r²SCAN", "program": "dft", "energy_above_hull_meV_per_atom": 0, "magnetic_order": "none"}, "notes_on_the_results": {"notes": ["The remaining notes are on the crystal's structure and ground state.", "Only estimates put some other structures of this formula higher, so one may still be lower. They rest partly on a stored DFT result in the DFT code's r²SCAN, and partly on a structure that a learned potential relaxed, and DFT didn't."]}, "run_times": {"this_property": ["HSE06 single point (12 atoms, 3×3×3 k-mesh): 16 s on 16 vCPUs (AMD EPYC).", "HSE06 DFPT permittivity and Born charges with their ground state (12 atoms, 3×3×3 k-mesh, 4×4×4 k-mesh for the field's response in a reduced basis, 3×3×3 k-mesh for the exact exchange in that response): 14 min on 16 vCPUs (AMD EPYC).", "Together these used 3.7 vCPU-hours."]}}